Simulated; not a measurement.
{"formula": "Ba8Al10O5(BO3)12", "space_group": "P-1", "property": "point defect", "of": {"defect": "B on Al's site", "site": ["Al", "2i", 0.0481, 0.1605, 0.0073]}, "method": {"name": "DD-RSH-CAM supercell at one k-point, with the atoms held where r²SCAN left them after a search in PBEsol, and corrected for its size", "program": "VASP 6.6.1, with our DFT code for the band gap and the permittivities, and pydefect 0.10.1 for the correction"}, "notes": ["An electron that might trap itself beside it wasn't sought. This B has no valence electron left to give once the defect's charge is 0, so at +2 the further holes are on the host's atoms. Only the nearest neighbours are listed, so longer bonds may be left out.", "In our tests on nine oxides of Zn, Cd or main-group metals, DD-RSH-CAM's gap was always wider than the measured one, by 0.7 eV on average. So this gap may be too wide, and levels may lie nearer one edge or both than is given.", "The remaining notes are on the crystal's structure and ground state.", "The gap in r²SCAN is typically 20 to 30% too narrow, by our tests."], "caution": "Some of these results are doubtful; see the notes after them.", "values": {"host_band_gap_eV": 8.64, "stable_charges": null, "transition_levels": [{"charges": "+2/+1", "above_valence_band_eV": null, "below_conduction_band_eV": null}, {"charges": "+1/0", "above_valence_band_eV": null, "below_conduction_band_eV": null}, {"charges": "0/-1", "above_valence_band_eV": null, "below_conduction_band_eV": null}, {"charges": "-1/-2", "above_valence_band_eV": null, "below_conduction_band_eV": null}]}, "structure": {"cell": {"a": 9.255, "b": 9.823, "c": 11.109, "alpha": 76.17, "beta": 73.37, "gamma": 78.04}, "sites": [["Ba", "2i", 0.2764, 0.448, 0.8558], ["Ba", "2i", 0.2891, 0.5565, 0.443], ["Ba", "2i", 0.2897, 0.072, 0.4465], ["Ba", "2i", 0.3041, 0.9251, 0.8476], ["Al", "2i", 0.0481, 0.1605, 0.0073], ["Al", "2i", 0.0797, 0.292, 0.7068], ["Al", "2i", 0.0839, 0.7888, 0.7035], ["Al", "2i", 0.3696, 0.863, 0.2045], ["Al", "2i", 0.3973, 0.3659, 0.1866], ["B", "2i", 0.0605, 0.9243, 0.3369], ["B", "2i", 0.0685, 0.426, 0.3344], ["B", "2i", 0.3195, 0.151, 0.0915], ["B", "2i", 0.3823, 0.6585, 0.0601], ["B", "2i", 0.401, 0.2154, 0.6562], ["B", "2i", 0.4035, 0.7153, 0.645], ["O", "1a", 0, 0, 0], ["O", "2i", 0.0344, 0.562, 0.3595], ["O", "2i", 0.0372, 0.0622, 0.3529], ["O", "2i", 0.053, 0.6355, 0.6663], ["O", "2i", 0.0594, 0.1353, 0.6659], ["O", "2i", 0.0593, 0.2857, 0.8665], ["O", "2i", 0.0746, 0.7686, 0.8643], ["O", "2i", 0.2041, 0.8472, 0.3304], ["O", "2i", 0.214, 0.3568, 0.3209], ["O", "2i", 0.2408, 0.1173, 0.0185], ["O", "2i", 0.2741, 0.3138, 0.6346], ["O", "2i", 0.2756, 0.8153, 0.6274], ["O", "2i", 0.3243, 0.2898, 0.0887], ["O", "2i", 0.3624, 0.7981, 0.0747], ["O", "2i", 0.3814, 0.554, 0.1672], ["O", "2i", 0.3953, 0.0429, 0.1674], ["O", "2i", 0.4039, 0.6351, 0.939], ["O", "2i", 0.4217, 0.5838, 0.6215], ["O", "2i", 0.4371, 0.0916, 0.6162], ["O", "2i", 0.4831, 0.2482, 0.7308], ["O", "2i", 0.4957, 0.2475, 0.3013]], "relaxed_in": "r²SCAN", "starting_structure": "a calculated one from the Materials Project"}, "ground_state": {"method": "r²SCAN", "program": "our DFT code", "energy_above_hull_meV_per_atom": 0, "magnetic_order": "none"}, "notes_on_the_results": {"notes": ["Charges from +2 to −2 were calculated, in a supercell of 71 atoms whose images lie 9.3 Å apart. There, at one mean-value k-point, away from Γ, VASP relaxed 20 defect structures with PBEsol, and then, with r²SCAN, the best at each charge that the defect held. A relaxation stops, often at its first step in the second functional, once it is predicted to gain under 4 meV more in the first or 8 meV in the second, and that gain is counted. One that runs out of steps may have up to 50 meV left. The size correction (after Kumagai and Oba) uses a static permittivity of 7.8 to 8.7 by axis. Of three sites it is on the one that is lowest at a charge of 0, by 0.08 and 0.56 eV in PBEsol. Its other charges were started only there, and on another site its levels may differ. Of the five sites that Al has, only three were calculated.", "VASP then ran DD-RSH-CAM on five of the defect's structures and on the perfect cell, with the atoms held. Those are the states that were stable in r²SCAN or might become so, and the hybrid hasn't tested any other charge. The valence-band top is the perfect cell's highest level, moved by r²SCAN's step from its k-point to the true top, and the gap of 8.6 eV is DD-RSH-CAM's by our DFT code. DD-RSH-CAM's share of exact exchange falls from 100% at short range to 36% at long range, which is the inverse of the crystal's electronic permittivity, and is half way between at 0.3 Å.", "The study in r²SCAN has these doubts. At a charge of −1, but for the move of the conduction-band bottom to HSE06's, electrons are bound hardly more deeply than in the perfect crystal, if at all, and may lie on the host. So that charge isn't counted. A hole traps itself beside it by 1.28 eV, and in the perfect crystal by 1.33 eV, so the defect hardly binds it, and the energy and levels at a charge of +1 aren't counted. Whether a charge more negative than 0 is stable isn't known, since that turns on an energy that this method can't give. The hybrid ran only on its structures, so a level beside a charge of +1 and −1 isn't settled here either.", "As the Fermi level rises through the gap, the defect's charge seems to go from +2 to +1, then 0, then −1, then −2. (+2/+1) isn't settled, and came out 0.02 eV above the valence-band top and 8.61 eV below the conduction-band bottom. (+1/0) isn't settled, and came out 2.35 eV above the valence-band top and 6.28 eV below the conduction-band bottom. (0/−1) isn't settled, and came out 7.93 eV above the valence-band top and 0.71 eV below the conduction-band bottom. (−1/−2) isn't settled, and came out 8.54 eV above the valence-band top and 0.10 eV below the conduction-band bottom.", "Counting from the valence-band top, the study from r²SCAN's energies, in HSE06's gap of 6.2 eV, has (+1/0) at 1.28 eV; (0/−1) at 6.14 eV. That puts (+1/0) 4.97 eV and (0/−1) 0.10 eV below HSE06's conduction-band bottom. That study's energy at a charge of +1 isn't plain r²SCAN's, whose self-interaction tends to spread a carrier. The trapped hole's energy is taken from its orbital, as calculated in the same structure without that carrier. Not all of that study's levels are settled.", "At a charge of 0, it has 4 O at 1.46 to 1.55 Å, where Al had 4 O at 1.73 to 1.78 Å. At a charge of −1, with one unpaired electron and 65% of the atoms' spin on two Ba, it has 4 O at 1.46 to 1.55 Å, where Al had 4 O at 1.73 to 1.78 Å. At a charge of +1, with one unpaired electron and 71% of the atoms' spin on one O, it has 4 O at 1.42 to 1.55 Å, where Al had 4 O at 1.73 to 1.78 Å, and one O atom has moved 0.7 Å towards the defect's site. At a charge of −2, it has 3 O at 1.50 to 1.59 Å, where Al had 4 O at 1.73 to 1.78 Å (of which 1 O is now 3.62 Å away), and lies 1.6 Å off the site. At a charge of +2, it has 4 O at 1.36 to 1.61 Å, where Al had 4 O at 1.73 to 1.78 Å, and lies 0.6 Å off the site, and 5 O atoms have moved 0.6 to 0.8 Å towards the defect's site, and two O have formed a bond of 1.58 Å.", "At a charge of +2, DD-RSH-CAM leaves a force of 2.5 eV/Å, net of any in the perfect cell, on an atom, so that state might gain up to some tenths of an eV by relaxing. With self-interaction taken out, the study in r²SCAN traps a hole 1.28 eV from the valence-band top, at a charge of +1. Methods can differ by half an eV or more on such a carrier, even on one structure.", "That near the valence-band top, and at so high a charge, (+2/+1) may not lie in the gap at all, given the error of the correction for the cell's size. That near the conduction-band bottom, and at so high a charge, (−1/−2) may not lie in the gap at all, given the error of the correction for the cell's size."], "on_the_method": {"known_error": "This sort of defect wasn't checked systematically, but donors' levels deeper than 0.1 eV were 0.4 eV from measured ones on average, and anion vacancies' 0.2 eV."}}, "run_times": {"this_property": ["Our DFT code, r²SCAN DFPT permittivity and Born charges with their ground state (71 atoms, 12 k-points, further k-points of its own for the field's response): 94 s on 16 vCPUs (Intel Xeon).", "Our DFT code, RPA@r²SCAN dielectric matrix at one q-point with its ground state (71 atoms, 1 k-point, 3,876 empty bands, 100 eV screening cutoff): 5.8 min on 16 vCPUs (Intel Xeon).", "Our DFT code, DD-RSH-CAM single point (71 atoms, 6 k-points): 5.0 min on 32 vCPUs (AMD EPYC).", "Our DFT code, DD-RSH-CAM's screened stand-in single point with band energies (71 atoms, 6 k-points, bands at 3 k-points): 11 min on 32 vCPUs (Intel Xeon).", "Our DFT code, r²SCAN single point (71 atoms, 12 k-points): 17 s on 16 vCPUs (AMD EPYC).", "Our DFT code, HSE06 single point with band energies (71 atoms, 6 k-points, bands at 3 k-points): 6.1 min on 32 vCPUs (AMD EPYC).", "Our DFT code, r²SCAN single point with band energies (71 atoms, 36 k-points, bands at 4 k-points): 32 s on 16 vCPUs (AMD EPYC).", "Our DFT code, r²SCAN DFPT Γ-point phonons, permittivity and Born charges with their ground state (71 atoms, 12 k-points, further k-points of its own for the field's response): 5.9 min on 16 vCPUs (AMD EPYC).", "pydefect, finite-size charge corrections, 26 runs: 2 to 4 s each on 4 vCPUs (AMD EPYC), summing to 67 s.", "Its runs, timed or not, include those on the perfect crystal, and the semilocal search for the defect's structures."]}}